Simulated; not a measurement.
{"formula": "CsTaBr6", "space_group": "F-43m", "property": "electric field gradients and quadrupole couplings", "method": {"name": "r²SCAN+rVV10", "program": "dft", "known_error": "In our tests on 74 crystals, 83 quadrupole couplings of various elements lay typically 10% from the measured ones, and within 25% four times in five, though small ones can be far off."}, "notes": ["The gradients are for atoms at rest. Vzz is the tensor's principal value of largest size. A coupling is the size of eQVzz/h, for the isotope's tabulated quadrupole moment Q (Stone, IAEA, INDC(NDS)-0833, 2021).", "Spin–orbit coupling is left out, which can move the gradients at and beside Ta. In our tests it moved some heavy elements' by next to nothing, and Bi's in Bi₂Se₃ by over half.", "The remaining notes are on the crystal's structure and ground state.", "The gap of a halide in r²SCAN+rVV10 is typically 25 to 35% too narrow, by our tests.", "With spin–orbit coupling a gap in r²SCAN+rVV10 is usually too narrow, so it needn't be nearer the real one than the gap without."], "caution": "The crystal's structure or ground state is in some doubt; see the notes after the results.", "values": {"sites": {"Cs": {"Vzz_1e21_V_per_m2": 0.0}, "Ta": {"Vzz_1e21_V_per_m2": 0.0}, "Br": {"Vzz_1e21_V_per_m2": 19.9, "asymmetry": 0.31, "Vzz_axis": "along ⟨100⟩ (towards a neighbouring Ta)", "isotope": "79Br", "quadrupole_coupling_size_MHz": 148, "highest_NQR_line_MHz": 75.3}}}, "structure": {"cell": {"a": 10.579}, "sites": [["Cs", "4a", 0, 0, 0], ["Ta", "4c", 0.25, 0.25, 0.25], ["Br", "24g", 0.0117, 0.25, 0.25]], "relaxed_in": "r²SCAN+rVV10", "starting_structure": "a calculated one, made by putting other elements into a structure from the Materials Project or the Crystallography Open Database and relaxing it with the learned potential PET-OMat"}, "ground_state": {"method": "r²SCAN+rVV10", "program": "dft", "energy_above_hull_meV_per_atom": 31, "magnetic_order": "none"}, "notes_on_the_results": {"notes": ["By Löwdin's projections, Br's p orbital along the axis of Vzz holds 1.65 electrons, and the two across it 1.81 each on average. These counts move charge from anions to cations, so they compare only between sites with like neighbours, and to about 0.03 electron. In our tests an imbalance of under 0.2 electron followed the gradient poorly.", "The remaining notes are on the crystal's structure and ground state.", "The crystal lies 31 meV per atom above another structure of this formula, one built by analogy with a form of CsTaI₆, in space group C2/c."]}, "run_times": {"this_property": ["r²SCAN+rVV10 single point with electric field gradients (8 atoms, 5×5×5 k-mesh): 14 s on 4 vCPUs (Intel Xeon).", "r²SCAN+rVV10 single point (8 atoms, 5×5×5 k-mesh): 18 s on 4 vCPUs (Intel Xeon).", "Together these used 2.1 vCPU-minutes."]}}